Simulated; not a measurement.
{"formula": "Sc2TiGa9", "space_group": "P4/mmm", "property": "orbital make-up of the electronic states", "method": {"name": "r²SCAN, with Löwdin's projections of the states", "program": "our DFT code", "known_error": "In our tests on 61 crystals, our DFT code and VASP agreed within 0.05 eV on a centre and 1 point on a share nine times in ten, but another choice of orbitals often changes a share by 10 to 60% of itself, and typically moves a centre by 0.1 eV, or by 0.3 for an early metal's d and 0.7 for a metal's p."}, "notes": ["Our DFT code projects the states on free atoms' orbitals, made orthogonal by Löwdin's method, and our own script averages over energy, so counts and shares are approximate.", "A shell's centre is the mean energy of the middle 80% of its filled states, over all its element's atoms, and its marks are the means around their 10% and 90% points. Its count includes its share of the bonds, so a formally empty shell has one too.", "Energies are from the Fermi level, and states are counted down to −17 eV. A shell may have gaps between its marks, so its centre is a mean and needn't be a level. Weight in a distant band can pull a mark far out, and the centre too.", "Densities of states are of both spins, and are converged to about 5%, except beside narrow peaks and in dips. Those at the Fermi level are averaged over about 0.1 eV, so beside a steep edge they take in its tail.", "The rest of the states lies in shells that aren't named, such as most elements' outer s, or in no orbital, as between the atoms. Most metals' empty p shells aren't projected on, so their neighbours' counts and shares take in part of that weight.", "The d shell of Sc is wide enough to take in part of the neighbours' states, so its weight in the filled states and at the Fermi level can be too high."], "structure": {"cell": {"a": 4.037, "c": 12.076}, "sites": [["Sc", "2g", 0, 0, 0.3288], ["Ti", "1a", 0, 0, 0], ["Ga", "1c", 0.5, 0.5, 0], ["Ga", "2e", 0, 0.5, 0.5], ["Ga", "2h", 0.5, 0.5, 0.3315], ["Ga", "4i", 0, 0.5, 0.1606]], "relaxed_in": "r²SCAN", "starting_structure": "a calculated one from the Alexandria database"}, "values": {"filled_shells": {"Sc 3d": {"electrons_per_atom": 2.1, "centre_eV": -2.37, "lower_mark_eV": -6.4, "upper_mark_eV": -0.4}, "Ti 3d": {"electrons_per_atom": 3.0, "centre_eV": -2.08, "lower_mark_eV": -5.6, "upper_mark_eV": -0.3}, "Ga 4s": {"electrons_per_atom": 1.1, "centre_eV": -6.62, "lower_mark_eV": -10.4, "upper_mark_eV": -2.1}, "Ga 4p": {"electrons_per_atom": 2.1, "centre_eV": -4.12, "lower_mark_eV": -9.1, "upper_mark_eV": -1.1}}, "states_at_the_fermi_level_per_eV_per_atom": 0.4, "mean_states_per_eV_per_atom_in_ranges_from_the_fermi_level": {"−1.5 to 0 eV": 0.33, "−0.3 to 0 eV": 0.42, "0 to 0.3 eV": 0.32, "0 to 1.5 eV": 0.53}, "shares_at_the_fermi_level_percent": {"Ga 4p": 37, "Ti 3d": 21, "Ga 4s": 20, "Sc 3d": 19, "the rest": 4}, "states_at_the_fermi_level_per_eV_per_atom_of_its_element": {"Sc 3d": 0.45, "Ti 3d": 0.99, "Ga 4s": 0.11, "Ga 4p": 0.19}}, "ground_state": {"method": "r²SCAN", "program": "our DFT code", "energy_above_hull_meV_per_atom": 20, "magnetic_order": "none"}, "notes_on_the_results": {"notes": ["Within 1.5 eV of the Fermi level the density of states, per eV and atom and averaged over about 0.1 eV, is highest (0.76) at +1.05 eV. Within 1.5 eV of the Fermi level it is lowest (0.29) at −0.95 eV."]}, "run_times": {"this_property": ["Our DFT code, r²SCAN single point with density of states (12 atoms, 243 k-points, 1,536-point k-mesh for the density of states): 13 s on 16 vCPUs (AMD EPYC)."]}}